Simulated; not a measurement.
{"formula": "Ba3NiRu2O9", "space_group": "P6_3/mmc", "property": "Bader charges", "method": {"name": "r²SCAN+U (U = 2.4 eV on Ni), with Bader's analysis of the density", "program": "our DFT code", "known_error": "In our tests on over 100 crystals, our DFT code's and VASP's mean charges of an element differed by 0.01 e in the median, and by about 0.3 e at most, in perchlorates, where our DFT code's match a calculation with all the electrons."}, "notes": ["A Bader charge is not an oxidation state: in a salt it's usually smaller, and in an alloy it also counts how the atoms share the space.", "Our own script averages the atoms' charges, and gives any maximum of the density on a bond between two like atoms of a non-metal or metalloid to those atoms.", "The remaining notes are on the crystal's structure and ground state.", "A non-collinear magnetic order, of which none was calculated, may be lower.", "r²SCAN+U can choose the wrong magnetic order, or give one to a crystal that really has none."], "caution": "The crystal's structure or ground state is in some doubt; see the notes after the results.", "structure": {"cell": {"a": 5.757, "c": 14.155}, "sites": [["Ba", "2b", 0, 0, 0.25], ["Ba", "4f", "1/3", "2/3", 0.0889], ["Ni", "2a", 0, 0, 0], ["Ru", "4f", "1/3", "2/3", 0.6538], ["O", "6h", 0.5163, 0.0326, 0.25], ["O", "12k", 0.1708, 0.3416, 0.5832]], "relaxed_in": "r²SCAN+U (U = 2.4 eV on Ni)", "starting_structure": "a calculated one from the Materials Project"}, "values": {"mean_charges_e": {"Ba": 1.62, "Ni": 1.41, "Ru": 2.01, "O": -1.14}, "mean_basin_volumes_Å3": {"Ba": 21.7, "Ni": 8.6, "Ru": 9.7, "O": 12.2}}, "ground_state": {"method": "r²SCAN+U", "program": "our DFT code", "energy_above_hull_meV_per_atom": 0, "magnetic_order": "antiferromagnetic"}, "notes_on_the_results": {"notes": ["The remaining notes are on the crystal's structure and ground state.", "In its magnetic order, a distortion shifts atoms by up to 0.05 Å, which is averaged out in the structure that is given.", "The crystal has moments on Ru, which has no U, and in our tests on such compounds the gap in r²SCAN+U was typically a third of HSE06's.", "The ground state leaves out spin–orbit coupling, which is strong on Ru, and can change or remove the moments, and with them the order and any gap."]}, "run_times": {"this_property": ["Our DFT code, r²SCAN+U single point with Bader charges (60 atoms, 72 k-points, spin-polarised): 3.9 min on 16 vCPUs (AMD EPYC)."]}}